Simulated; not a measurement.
{"formula": "Mn3O5", "space_group": "P-1", "property": "orbital make-up of the electronic states", "method": {"name": "r²SCAN+U (U = 1.7 eV on Mn), with Löwdin's projections of the states", "program": "our DFT code", "known_error": "In our tests on eleven compounds of Cr to Ni, VASP's U, which acts on other orbitals than our DFT code's, gave the d states 1 to 9 points more of the valence edge, in one made the lowest empty state another band's, and moved the d states' centre up by up to 0.4 eV and the anion's p down by up to 0.6 in the five where those were compared, while another choice of orbitals often changes a share by 10 to 60% of itself."}, "notes": ["Our DFT code projects the states on free atoms' orbitals, made orthogonal by Löwdin's method, and our own script averages over energy, so counts and shares are approximate.", "A shell's centre is the mean energy of the middle 80% of its filled states, over all its element's atoms, and its marks are the means around their 10% and 90% points. Its count includes its share of the bonds, so a formally empty shell has one too.", "What a shell has below the lowest energy that is counted, as in the 2s bands of N, O and F, is left out, so its count can be short.", "Energies are from the Fermi level, and states are counted down to −12 eV. A shell may have gaps between its marks, so its centre is a mean and needn't be a level. Weight in a distant band can pull a mark far out, and the centre too.", "The U lowers the filled states of the shell that it acts on and raises the empty ones, so these figures depend on its size.", "Densities of states are of both spins, and are converged to about 5%, except beside narrow peaks and in dips. Those at the Fermi level are averaged over about 0.1 eV, so beside a steep edge they take in its tail.", "The rest of the states lies in shells that aren't named, such as most elements' outer s, or in no orbital, as between the atoms. Most metals' empty p shells aren't projected on, so their neighbours' counts and shares take in part of that weight.", "The remaining notes are on the crystal's structure and ground state.", "r²SCAN+U can choose the wrong magnetic order, or give one to a crystal that really has none."], "caution": "The crystal's structure or ground state is in some doubt; see the notes after the results.", "values": {"filled_shells": {"Mn 3d": {"electrons_per_atom": 4.9, "centre_eV": -4.78, "lower_mark_eV": -7.2, "upper_mark_eV": -2.0}, "O 2p": {"electrons_per_atom": 5.0, "centre_eV": -4.52, "lower_mark_eV": -7.0, "upper_mark_eV": -2.1}}, "states_at_the_fermi_level_per_eV_per_atom": 0.24, "mean_states_per_eV_per_atom_in_ranges_from_the_fermi_level": {"−1.5 to 0 eV": 0.2, "−0.3 to 0 eV": 0.19, "0 to 0.3 eV": 0.22, "0 to 1.5 eV": 0.27}, "shares_at_the_fermi_level_percent": {"Mn 3d": 54, "O 2p": 39, "the rest": 7}, "states_at_the_fermi_level_per_eV_per_atom_of_its_element": {"Mn 3d": 0.35, "O 2p": 0.15}}, "structure": {"cell": {"a": 5.017, "b": 5.43, "c": 7.297, "alpha": 108.8, "beta": 93.47, "gamma": 115.31}, "sites": [["Mn", "1a", 0, 0, 0], ["Mn", "1b", 0, 0, 0.5], ["Mn", "2i", 0.3713, 0.7635, 0.2885], ["Mn", "2i", 0.3734, 0.7326, 0.7822], ["O", "2i", 0.0199, 0.3678, 0.6571], ["O", "2i", 0.2122, 0.9975, 0.7348], ["O", "2i", 0.2684, 0.8572, 0.0686], ["O", "2i", 0.3406, 0.3928, 0.1555], ["O", "2i", 0.4059, 0.1644, 0.4551]], "relaxed_in": "r²SCAN+U (U = 1.7 eV on Mn)", "starting_structure": "a guess, made by putting other elements into another crystal's structure, and relaxing or resizing it with learned potentials"}, "ground_state": {"method": "r²SCAN+U", "program": "our DFT code", "energy_above_hull_meV_per_atom": 38, "magnetic_order": "ferromagnetic", "kind_of_order_is_decided_in_this_method": false}, "notes_on_the_results": {"notes": ["Within 1.5 eV of the Fermi level the density of states, per eV and atom and averaged over about 0.1 eV, is highest (0.37) at the upper end of that range. Within 1.5 eV of the Fermi level it is lowest (0.013) at −0.45 eV.", "The remaining notes are on the crystal's structure and ground state.", "The crystal's relaxation began in space group C2/c with 16 atoms in the primitive cell, and didn't keep that symmetry.", "The magnetic order is undecided, since the lowest states are too close to rank with confidence.", "The electrons with a U may settle in several states, and this is the lowest that a search found in this cell.", "The crystal comes out as a metal with its U, which suits insulators: a U favours moments, and an order of charges or orbitals that would open a gap can be missed."]}, "run_times": {"this_property": ["Our DFT code, r²SCAN+U single point with density of states (64 atoms, 96 k-points, 560-point k-mesh for the density of states, spin-polarised): 31 min on 32 vCPUs (Intel Xeon)."]}}